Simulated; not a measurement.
{"material": "amorphous B₆₉H₂₄N₇ at 2.274 g/cm³", "family": "covalent amorphous films", "design": {"base": "B", "second": "H", "second_percent": 24, "third": "N", "third_percent": 7, "fourth": null, "fourth_percent": 0, "packing": 99}, "nominal_atomic_percent": {"B": 69.0, "H": 24.0, "N": 7.0}, "method": "One cell of this glass, which learned potentials quenched from the melt and DFT then relaxed. One cell's values scatter about the glass's. Springs hindered gas molecules from forming while it was hot, and where there is Si they also hinder any O from bonding to C or H. The density is an input. So fast a quench leaves far more dangling bonds than a real film has, and the composition may really crystallise or unmix. VASP then calculated the cells in r²SCAN+rVV10 at one k-point, without spin. A cell counts as relaxed if no force is over 0.15 eV/Å. A learned potential proposes how the ions follow a strain or a field, and directions in which it slides are pinned. That can leave one cell's modulus a fifth too high. The moduli are Voigt's averages, an upper bound. Neighbours are counted within 0.4 Å of the sum of their covalent radii but not across four-membered rings, and their means are over the atoms other than hydrogen. The mean bond length averages each kind of bond's median, and leaves out bonds to hydrogen. The formation energy is from the elements' crystals and molecules, whose runs had their own cutoff and k-meshes, with no correction. The electrons' responses are plain r²SCAN's. The spectrum is of independent electrons on a finer mesh, with the empty bands raised by HSE06's shift. The index is at 633 nm, from ε∞ in a finite field, with that spectrum's dispersion. A defect's absorption can pull a cell's index below √ε∞.", "check_against_measurements": {"summary": "Against measurements on deposited films, at their measured densities, this method's mean error, and its root-mean-square error in a change, were: Young's modulus 15% high and 31% (9 cases, and 4 with no value); index 31% high and 76% (10 cases, and 7 with no value); dielectric constant κ 4% low and 23% (13 cases, and 1 with no value). Over amorphous materials of all sorts, they were 1% high and 2% for 50 bond lengths, and 1% high and 13% for 53 coordination numbers. The index did no better than predicting no change. No formation energy or thermal conductivity was compared.", "properties": {"Young's modulus": {"bar": "missed, with an error in a change of 31%, against a bar of 22% and 143% for predicting no change", "least_change_taken_as_resolved": "37%"}, "dielectric constant κ": {"bar": "missed, with an error in a change of 23%, against a bar of 15% and 40% for predicting no change", "least_change_taken_as_resolved": "27%"}, "mean bond length": {"bar": "missed, with an error in a change of 2.7% among films, against a bar of 2% and 22% for predicting no change", "least_change_taken_as_resolved": "4%"}, "mean coordination number": {"bar": "missed, with an error in a change of 13% (15% among films), against a bar of 10% and 69% for predicting no change", "least_change_taken_as_resolved": "17%"}}, "failed": {"refractive index": "an error in a change of 76%, against a bar of 3.5% and 18% for predicting no change"}}, "caution": "Some of these results are doubtful; see the notes after them.", "atoms_in_the_cell": {"B": 83, "H": 29, "N": 8}, "density_g_per_cm3": 2.274, "youngs_modulus_gpa": 303.419, "mean_coordination": 5.769, "mean_bond_length_angstrom": 1.755, "formation_energy_ev_per_atom": 0.051, "pressure_gpa": 10.976, "bulk_modulus_gpa": 180.293, "shear_modulus_gpa": 124.402, "hse06_gap_between_levels_at_gamma_ev": 1.05, "failures": ["It gave no response to a field. Its ε∞ was very uneven or far too large, as a level in the gap can make it, and is left out."], "structure_from_the_learned_potential": {"cubic_cell_side_angstrom": 9.119, "positions_angstrom": {"B": [[1.07, 6.756, 4.845], [8.444, 1.583, 6.317], [7.279, 4.144, 7.821], [4.515, 8.86, 6.524], [0.472, 0.265, 8.653], [1.669, 1.263, 0.162], [0.861, 8.477, 4.413], [7.034, 8.724, 4.463], [0.029, 7.636, 5.954], [1.558, 6.99, 3.249], [2.876, 4.055, 7.65], [1.564, 4.671, 8.758], [8.528, 6.713, 8.555], [8.264, 3.588, 6.572], [5.705, 2.432, 0.132], [0.249, 5.675, 3.667], [7.684, 7.789, 0.55], [8.206, 8.462, 8.253], [3.311, 2.547, 6.836], [2.427, 7.257, 7.617], [7.327, 2.029, 0.581], [8.192, 1.004, 2.126], [2.43, 2.081, 5.297], [8.956, 5.764, 5.424], [8.29, 8.857, 3.309], [7.248, 0.338, 7.112], [6.967, 5.144, 1.578], [5.451, 2.413, 6.163], [7.002, 7.397, 3.342], [7.789, 5.125, 0.057], [4.913, 2.063, 7.738], [2.108, 0.317, 5.167], [7.472, 5.888, 4.402], [8.21, 7.588, 2.095], [0.505, 1.859, 2.529], [4.371, 4.889, 8.248], [2.085, 1.188, 6.683], [0.987, 2.885, 8.707], [8.164, 0.367, 0.548], [5.596, 3.662, 7.994], [4.082, 2.525, 5.067], [3.202, 5.639, 6.842], [3.923, 6.657, 8.206], [0.353, 3.502, 2.205], [3.369, 1.095, 4.262], [1.557, 2.568, 1.277], [8.322, 3.105, 8.753], [3.654, 8.727, 5.093], [8.518, 0.147, 5.207], [7.899, 6.035, 2.689], [0.771, 1.621, 7.593], [0.579, 0.465, 1.396], [0.339, 4.007, 0.599], [0.345, 6.525, 2.097], [4.775, 3.918, 0.78], [6.49, 7.201, 5.051], [4.947, 0.889, 5.139], [7.479, 8.202, 6.009], [0.459, 5.791, 0.577], [4.701, 2.306, 1.464], [1.511, 5.059, 7.119], [3.594, 0.861, 7.617], [7.152, 5.906, 7.706], [0.664, 7.84, 7.54], [3.155, 7.737, 0.219], [3.177, 4.451, 0.332], [7.638, 6.534, 6.129], [0.647, 8.233, 2.467], [7.895, 3.668, 1.308], [6.6, 6.531, 0.316], [4.583, 1.025, 0.193], [8.244, 1.319, 8.114], [5.709, 0.895, 6.812], [6.452, 3.835, 6.351], [8.077, 2.599, 2.699], [3.04, 0.331, 0.044], [2.793, 8.688, 6.611], [1.037, 6.281, 8.189], [5.514, 6.287, 8.224], [3.22, 3.201, 1.584], [4.911, 7.486, 0.175], [7.419, 2.725, 5.389], [3.245, 1.41, 1.424]], "H": [[6.13, 9.03, 8.601], [3.244, 3.6, 2.7], [2.077, 6.412, 5.337], [6.086, 8.964, 1.082], [5.37, 6.892, 5.156], [5.531, 0.211, 3.243], [4.309, 3.47, 4.38], [5.299, 2.147, 2.466], [5.934, 7.45, 2.771], [2.287, 0.182, 2.757], [3.473, 6.297, 3.846], [6.418, 1.479, 3.802], [2.384, 7.273, 0.966], [6.83, 3.74, 3.794], [0.888, 3.917, 5.553], [1.255, 3.747, 4.017], [5.079, 7.867, 6.78], [2.886, 5.425, 0.933], [1.546, 2.773, 4.965], [5.323, 4.352, 2.743], [0.983, 1.623, 3.564], [5.901, 4.746, 5.868], [3.933, 7.848, 4.388], [3.394, 6.752, 2.221], [3.8, 8.94, 2.638], [1.88, 4.739, 2.934], [6.656, 5.055, 4.333], [4.97, 5.694, 1.893], [3.826, 5.63, 5.837]], "N": [[0.352, 4.515, 6.178], [5.463, 4.798, 1.833], [7.377, 2.903, 3.949], [0.965, 4.382, 3.273], [5.967, 0.583, 4.081], [5.456, 8.919, 0.275], [2.889, 6.445, 3.039], [3.213, 0.656, 2.756]]}}, "structure_relaxed_by_dft": {"cubic_cell_side_angstrom": 9.119, "positions_angstrom": {"B": [[1.04, 6.739, 4.82], [8.18, 1.323, 6.174], [7.247, 4.121, 7.828], [4.437, 8.824, 6.52], [0.482, 0.262, 8.666], [1.711, 1.33, 0.159], [0.876, 8.467, 4.325], [6.984, 8.689, 4.41], [9.114, 7.611, 5.928], [1.544, 7.054, 3.258], [2.853, 4.03, 7.658], [1.584, 4.809, 8.788], [8.53, 6.679, 8.534], [8.184, 3.711, 6.545], [5.755, 2.446, 0.156], [0.243, 5.679, 3.643], [7.684, 7.77, 0.586], [8.14, 8.441, 8.297], [3.292, 2.532, 6.804], [2.411, 7.312, 7.673], [7.384, 2.035, 0.517], [8.269, 1.039, 2.113], [2.381, 2.092, 5.276], [8.912, 5.793, 5.394], [8.303, 8.913, 3.3], [7.133, 0.219, 7.223], [6.998, 5.118, 1.55], [5.383, 2.403, 6.27], [6.89, 7.329, 3.313], [7.775, 5.133, 0.017], [4.918, 1.995, 7.837], [2.048, 0.325, 5.127], [7.36, 5.875, 4.402], [8.157, 7.612, 2.145], [0.642, 1.85, 2.388], [4.372, 4.863, 8.254], [1.955, 1.229, 6.638], [1.159, 2.993, 8.594], [8.178, 0.331, 0.575], [5.575, 3.628, 7.984], [4.079, 2.482, 5.092], [3.128, 5.604, 6.841], [3.881, 6.634, 8.179], [0.441, 3.527, 2.154], [3.362, 1.084, 4.273], [1.707, 2.756, 1.188], [8.447, 3.015, 8.543], [3.571, 8.705, 5.121], [8.532, 0.04, 5.056], [7.883, 6.027, 2.698], [0.681, 1.664, 7.651], [0.615, 0.429, 1.352], [0.383, 4.018, 0.539], [0.293, 6.527, 2.077], [4.775, 3.912, 0.799], [6.417, 7.205, 5.022], [4.884, 0.838, 5.174], [7.454, 8.236, 5.976], [0.444, 5.8, 0.558], [4.795, 2.326, 1.54], [1.445, 4.983, 7.099], [3.498, 0.875, 7.643], [7.142, 5.931, 7.682], [0.664, 7.854, 7.517], [3.142, 7.757, 0.212], [3.171, 4.468, 0.396], [7.558, 6.52, 6.109], [0.625, 8.227, 2.428], [7.978, 3.654, 1.248], [6.654, 6.525, 0.282], [4.657, 1.048, 0.331], [8.186, 1.23, 8.105], [5.632, 0.789, 6.894], [6.405, 3.8, 6.359], [8.184, 2.608, 2.713], [3.079, 0.383, 0.101], [2.679, 8.737, 6.627], [1.059, 6.286, 8.126], [5.463, 6.257, 8.318], [3.295, 3.21, 1.657], [4.875, 7.516, 0.174], [7.464, 2.669, 5.422], [3.368, 1.414, 1.472]], "H": [[6.177, 9.026, 8.789], [3.284, 3.628, 2.771], [2.027, 6.332, 5.31], [6.033, 8.868, 1.294], [5.285, 6.931, 5.129], [5.525, 0.39, 3.226], [4.386, 3.389, 4.379], [5.408, 2.286, 2.546], [5.819, 7.373, 2.736], [2.321, 0.182, 2.739], [3.434, 6.266, 3.832], [6.424, 1.523, 3.93], [2.37, 7.238, 0.935], [7.247, 3.93, 3.868], [0.781, 3.901, 5.471], [1.357, 3.799, 3.962], [4.948, 7.796, 6.738], [2.949, 5.455, 1.019], [1.581, 2.842, 4.875], [5.421, 4.329, 2.747], [1.166, 1.628, 3.407], [5.817, 4.697, 5.882], [3.821, 7.802, 4.431], [3.411, 6.842, 2.248], [3.84, 8.918, 2.675], [1.917, 4.86, 2.889], [6.562, 5.014, 4.361], [5.005, 5.679, 1.941], [3.738, 5.544, 5.817]], "N": [[0.314, 4.505, 6.146], [5.506, 4.794, 1.839], [7.579, 2.97, 3.97], [1.021, 4.427, 3.229], [5.952, 0.625, 4.117], [5.483, 8.909, 0.434], [2.87, 6.462, 3.015], [3.255, 0.637, 2.779]]}}, "notes_on_the_results": {"known_limit": "A later test found that the cells of amorphous B₆₉H₂₄N₇ at 2.274 g/cm³ (a packing of 99) have partly unmixed. On average, B is 89% of the atoms in a cell's richer half and 50% in the other, where a random mix would give about 76% and 62%. The means over the cells may therefore depend on their size, and needn't be a uniform film's. "}, "run_times": ["melt and quenches on learned NEPs in LAMMPS, and an anneal on PET-MAD-S 1.6, 6 runs (120 to 122 atoms): 6,726 to 7,407 s each on 4 vCPUs (AMD EPYC).", "r²SCAN+rVV10 relaxation in VASP, 6 runs (120 to 122 atoms): 599 to 1,085 s each on 16 vCPUs (AMD EPYC, Intel Xeon).", "r²SCAN response to a field in VASP, with no result, 2 runs: 1,529 to 2,334 s each on 16 vCPUs (AMD EPYC).", "r²SCAN+rVV10 elastic constants in VASP, 6 runs (120 to 122 atoms): 883 to 1,505 s each on 16 vCPUs (AMD EPYC).", "HSE06 levels in VASP, 4 runs (120 to 122 atoms): 39 to 93 s each on 16 vCPUs (AMD EPYC, Intel Xeon).", "r²SCAN optical spectrum in VASP, 4 runs (120 to 122 atoms): 169 to 318 s each on 16 vCPUs (AMD EPYC, Intel Xeon).", "r²SCAN response to a field in VASP, 2 runs (120 to 122 atoms): 695 to 881 s each on 16 vCPUs (AMD EPYC).", "r²SCAN+rVV10 force constants in VASP, with no result: 676 s on 16 vCPUs (AMD EPYC).", "r²SCAN+rVV10 force constants in VASP (122 atoms): 1,094 s on 16 vCPUs (Intel Xeon)."]}